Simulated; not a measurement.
{"formula": "Ba4AgAl", "space_group": "P4/mmm", "property": "plasma frequency and Fermi velocity", "method": {"name": "r²SCAN+rVV10", "program": "The DFT code and BoltzTraP2 26.3.1", "known_error": "In our tests on 28 metals, its plasma frequencies missed the measured ones by 13% in the median and were mostly too high, most of all in the magnets Fe and FeSn, at 1.7 and 2.6 times the measured."}, "notes": ["BoltzTraP2 interpolated the bands from 126 irreducible k-points. The sums over the Fermi surface are at 300 K, without spin–orbit coupling. The plasma frequency is Drude's, unscreened. All electrons are taken to have one mean free path λ, which isn't calculated. Correlations that make electrons heavier are left out.", "These are the figures of the magnetic order that is given, and can change much with that order.", "The remaining notes are on the crystal's structure and ground state.", "r²SCAN+rVV10 can give a metal moments that are too large, or that the real one lacks, and can choose the wrong order."], "structure": {"cell": {"a": 4.142, "c": 15.328}, "sites": [["Ba", "2g", 0, 0, 0.3714], ["Ba", "2h", 0.5, 0.5, 0.1248], ["Ag", "1a", 0, 0, 0], ["Al", "1d", 0.5, 0.5, 0.5]], "relaxed_in": "r²SCAN+rVV10", "starting_structure": "a calculated one from the Alexandria database"}, "values": {"plasma_frequency_eV": 2.29, "rms_fermi_velocity_1e5_m_per_s": 3.58, "resistivity_times_mean_free_path_1e-16_ohm_m2": 36.3, "lowest_plasma_frequency_eV": 0.6, "highest_plasma_frequency_eV": 2.77, "resistivity_times_mean_free_path_along_best_axis_1e-16_ohm_m2": 24.9, "resistivity_times_mean_free_path_along_worst_axis_1e-16_ohm_m2": 432}, "ground_state": {"method": "r²SCAN+rVV10", "program": "dft", "energy_above_hull_meV_per_atom": 35, "magnetic_order": "antiferromagnetic"}, "notes_on_the_results": {"notes": ["The plasma frequency is 2.77 eV in the ab plane and 0.60 along c, with a root mean square of 2.29. On their own k-mesh, these sums have 0.69 states per eV and atom at the Fermi level.", "The resistivity times λ is 24.9 × 10⁻¹⁶ Ω m² in the ab plane and 432 along c, with a harmonic mean of 36.3."]}, "run_times": {"this_property": ["r²SCAN+rVV10 single point with band energies, 5 runs (12 atoms, 162 k-points, spin-polarised): from 30 s (bands at 25 k-points) to 2.3 min (bands at 320 k-points) on 16 vCPUs (AMD EPYC), summing to 6.5 min.", "BoltzTraP2, band interpolation and Boltzmann transport, 3 runs (12 atoms): from 3 s (16 bands, 25 irreducible k-points) to 4 s (18 bands, 126 irreducible k-points) on 4 vCPUs, summing to 10 s.", "Together these used 1.8 vCPU-hours."]}}